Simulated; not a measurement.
{"formula": "MgHgS2", "space_group": "P3m1", "property": "point defect", "of": {"defect": "Li on Mg's site"}, "method": {"name": "DD-RSH-CAM supercell at one k-point, with the atoms held where r²SCAN left them after a search in PBEsol, and corrected for its size", "program": "VASP 6.6.1, with our DFT code for the band gap and the permittivities, and pydefect 0.10.1 for the correction", "known_error": "Four deep acceptors' levels were 0.4 to 1.2 eV deeper than measured."}, "notes": ["Charges from +3 to −1 were calculated, in a supercell of 48 atoms whose images lie 10.6 Å apart. There, at one mean-value k-point, away from Γ, VASP relaxed 18 defect structures with PBEsol, and then, with r²SCAN, the best at each charge that the defect held. A relaxation stops, often at its first step in the second functional, once it is predicted to gain under 4 meV more in the first or 8 meV in the second, and that gain is counted. One that runs out of steps may have up to 50 meV left. The size correction (after Kumagai and Oba) uses a static permittivity of 10.0 to 12.1 by axis.", "VASP then ran DD-RSH-CAM on four of the defect's structures and on the perfect cell, with the atoms held. Those are the states that were stable in r²SCAN or might become so, and the hybrid hasn't tested any other charge. The valence-band top is the perfect cell's highest level, moved by r²SCAN's step from its k-point to the true top, and the gap of 2.3 eV is DD-RSH-CAM's by our DFT code. These values leave out spin–orbit coupling, which narrows the ground state's gap by 0.03 eV. DD-RSH-CAM's share of exact exchange falls from 100% at short range to 18% at long range, which is the inverse of the crystal's electronic permittivity, and is half way between at 0.4 Å.", "This Li has no valence electron left to give once the defect's charge is −1, so at +3 the further holes are on the host's atoms. Only the nearest neighbours are listed, so longer bonds may be left out."], "caution": "The crystal's structure or ground state is in some doubt; see the notes after the results.", "structure": {"cell": {"a": 4.108, "c": 6.66}, "sites": [["Mg", "1a", 0, 0, 0], ["Hg", "1b", "1/3", "2/3", 0.4892], ["S", "1a", 0, 0, 0.6309], ["S", "1b", "1/3", "2/3", 0.105]], "relaxed_in": "r²SCAN", "starting_structure": "a calculated one from the Open Quantum Materials Database"}, "values": {"host_band_gap_eV": 2.3, "stable_charges": [3, -1], "transition_levels": [{"charges": "+3/-1", "above_valence_band_eV": 0.73, "below_conduction_band_eV": 1.57}]}, "ground_state": {"method": "r²SCAN", "program": "our DFT code", "energy_above_hull_meV_per_atom": 40, "magnetic_order": "none"}, "notes_on_the_results": {"notes": ["As the Fermi level rises through the gap, the defect's charge goes from +3 to −1. (+3/−1) lies 0.73 eV above the valence-band top and 1.57 eV below the conduction-band bottom. It takes more than one electron at once (negative U), and there the charge +2 lies 0.48 eV higher, +1 lies 0.10 eV higher and 0 lies 0.64 eV higher by a hydrogen-like estimate.", "Counting from the valence-band top, the study from r²SCAN's energies, in HSE06's gap of 1.7 eV, has (+3/−1) at 0.31 eV. That puts (+3/−1) 1.42 eV below HSE06's conduction-band bottom.", "At a charge of −1, it has 4 S at 2.45 Å, where Mg had 4 S at 2.47 Å. At a charge of +3, it has 3 S at 2.36 to 2.51 Å, where Mg had 4 S at 2.47 Å (of which 1 S is now 3.24 Å away), and lies 0.8 Å off the site, and one S atom has moved 2.1 Å off its site, and two S have formed a bond of 2.09 Å.", "The remaining notes are on the crystal's structure and ground state.", "Another structure of this formula, one from Alexandria in space group Pna2_1, lies 5 meV per atom below the crystal.", "Without spin–orbit coupling, a narrow gap in r²SCAN of a compound of Sb, Te, Hg or Tl can be too wide as well as too narrow."]}, "run_times": {"this_property": ["Our DFT code, r²SCAN DFPT permittivity and Born charges with their ground state (4 atoms, 288 k-points, 1,125-point k-mesh for the density and further k-points of its own for the field's response): 47 s on 4 vCPUs (AMD EPYC).", "Our DFT code, RPA@r²SCAN dielectric matrix at one q-point with its ground state (4 atoms, 9 k-points, 874 empty bands, 150 eV screening cutoff): 25 s on 4 vCPUs (Intel Xeon).", "Our DFT code, DD-RSH-CAM single point (4 atoms, 196 k-points): 34 s on 16 vCPUs (Intel Xeon).", "Our DFT code, r²SCAN single point (4 atoms, 144 k-points): 5 s on 4 vCPUs (Intel Xeon).", "Our DFT code, HSE06 single point (4 atoms, 196 k-points): 22 s on 16 vCPUs (Intel Xeon).", "Our DFT code, r²SCAN single point with band energies (4 atoms, 240 k-points, bands at 4 k-points): 5 s on 4 vCPUs (Intel Xeon).", "Our DFT code, r²SCAN DFPT Γ-point phonons, permittivity and Born charges with their ground state (4 atoms, 288 k-points, 1,125-point k-mesh for the density and further k-points of its own for the field's response): 25 s on 16 vCPUs (AMD EPYC).", "pydefect, finite-size charge corrections, 23 runs: 2 to 3 s each on 4 vCPUs, summing to 48 s.", "Its runs, timed or not, include those on the perfect crystal, and the semilocal search for the defect's structures."]}}